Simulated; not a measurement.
{"formula": "Ti2Ni2IrPtGa2", "space_group": "Pm", "property": "relaxed structure and formation energy", "method": {"name": "r²SCAN", "program": "dft", "known_error": "On alloys and other crystals with few anions or none in our tests, it missed measured formation enthalpies by 0.05 eV per atom and volumes by 1.5% on average. Its competing phases and elements may have used any of our builds. Put on one zero, their energies agreed within 0.13 meV per atom in nine of ten, but about one magnetic run in fifty ended in another state."}, "notes": ["The hull is built from a list of measured and predicted phases of these elements, in the same method. Most of those were relaxed by a learned potential and then loosely by DFT, which in a few left the potential's cell as it was.", "In our tests the cohesive energies of 22 transition metals missed by 0.4 eV per atom on average, and a compound carries its elements' errors in proportion.", "The states at the Fermi level are averaged over about 0.1 eV.", "A label such as Ti1 counts that element's sites, in the structure's order.", "Our list of phases has no other structure of this formula, so none was compared."], "caution": "Some of these results are doubtful; see the notes after them.", "structure": {"cell": {"a": 4.51, "b": 4.427, "c": 5.473, "beta": 90.44}, "sites": [["Ti", "1a", 0, 0, 0], ["Ti", "1b", 0.3772, 0.5, 0.4882], ["Ni", "1a", 0.503, 0, 0.744], ["Ni", "1b", 0.8614, 0.5, 0.2462], ["Ir", "1a", 0.4918, 0, 0.2441], ["Pt", "1b", 0.8807, 0.5, 0.747], ["Ga", "1a", 0.9856, 0, 0.4944], ["Ga", "1b", 0.3877, 0.5, 0.9941]], "relaxed_in": "r²SCAN", "before_relaxation": {"source": "a calculated one from the Open Quantum Materials Database", "space_group": "P-4m2", "cell": {"a": 4.299, "c": 6.071}, "sites": [["Ti", "2g", 0, 0.5, 0.2454], ["Ni", "1a", 0, 0, 0], ["Ni", "1c", 0.5, 0.5, 0.5], ["Ir", "1b", 0.5, 0.5, 0], ["Pt", "1d", 0, 0, 0.5], ["Ga", "2g", 0, 0.5, 0.751]]}}, "values": {"formation_energy_eV_per_atom": -0.708, "energy_above_hull_meV_per_atom": 21, "cohesive_energy_eV_per_atom": 5.35, "band_gap_eV": 0.0, "states_at_fermi_level_per_eV_per_atom": 0.6, "unenhanced_sommerfeld_coefficient_mJ_per_K2_per_mol_of_atoms": 1.42, "density_g_per_cm3": 11.24, "volume_Å3_per_atom": 13.66, "magnetic_order": "ferromagnetic", "kind_of_order_is_decided_in_this_method": false, "net_moment_μB_per_formula_unit": 0.1, "formation_energy_with_spin_orbit_eV_per_atom": -0.702, "band_gap_with_spin_orbit_eV": 0.0, "states_at_fermi_level_with_spin_orbit_per_eV_per_atom": 0.61, "dimensions_of_bonding": 3, "is_polar": true, "nearest_neighbours_Å": {"Ni–Ga": 2.53, "Ti–Ni": 2.56, "Ti–Ir": 2.58, "Pt–Ga": 2.61}, "neighbours": {"Ti1 and Ti2": "2 Ir at 2.58 to 2.66 Å, 4 Ni at 2.56 to 2.68 Å, 2 Pt at 2.66 to 2.67 Å and 4 Ga at 2.71 to 2.83 Å [anticuboctahedron]", "Ni1 and Ni2": "4 Ga at 2.53 to 2.75 Å, 4 Ti at 2.56 to 2.68 Å, 2 Ir at 2.74 to 2.77 Å and 2 Pt at 2.73 to 2.79 Å [anticuboctahedron]", "Ir": "4 Ti (1 at 2.58, 2 at 2.64 and 1 at 2.66 Å), 4 Ga (1 at 2.61, 2 at 2.64 and 1 at 2.67 Å) and 4 Ni (2 at 2.74 and 2 at 2.77 Å) [anticuboctahedron]", "Pt": "4 Ga (1 at 2.61 and 3 at 2.65 Å), 4 Ti (3 at 2.66 and 1 at 2.67 Å) and 4 Ni (1 at 2.73, 1 at 2.74 and 2 at 2.79 Å) [anticuboctahedron]", "Ga1 and Ga2": "4 Ni at 2.53 to 2.75 Å, 2 Ir at 2.61 to 2.67 Å, 2 Pt at 2.61 to 2.65 Å and 4 Ti at 2.71 to 2.83 Å [anticuboctahedron]"}, "shortest_distances_of_other_pairs_Å": {"Ti–Ti": 3.86, "Ni–Ni": 3.87, "Ir–Pt": 3.93, "Ga–Ga": 3.95}, "lowest_mixture_of_other_formulas": [{"formula": "TiPtGa", "space_group": "P-62c", "share_of_atoms": 0.266, "formation_energy_eV_per_atom": -0.909, "structure_is_by_analogy": true}, {"formula": "Ir2TiGa", "space_group": "I4/mmm", "share_of_atoms": 0.25, "formation_energy_eV_per_atom": -0.874, "structure_is_from": "OQMD"}, {"formula": "Ni2TiGa", "space_group": "Fm-3m", "share_of_atoms": 0.25, "formation_energy_eV_per_atom": -0.555, "structure_is_from": "the Materials Project"}, {"formula": "TiNi2Pt", "space_group": "Cmcm", "share_of_atoms": 0.145, "formation_energy_eV_per_atom": -0.666, "structure_is_by_analogy": true}, {"formula": "Ni13Ga9", "space_group": "C2/m", "share_of_atoms": 0.089, "formation_energy_eV_per_atom": -0.376, "structure_is_from": "the Materials Project"}], "energy_above_that_mixture_meV_per_atom": 21}, "notes_on_the_results": {"notes": ["A learned potential took the first steps in at least one of the crystal's relaxations, and DFT finished the one that gave this structure. No distortion of lower symmetry was looked for, except any that an order of spins or orbitals brings, so the crystal may be unstable against one.", "The values with spin–orbit coupling rest on a further run, with no atom moved and the spins started along c. All the others leave it out. The coupling's change in the states at the Fermi level is only rough, above all near a band's edge, since its tetrahedra aren't corrected for the bands' curvature.", "The crystal's relaxation began in space group P-4m2 with 8 atoms in the primitive cell, and didn't keep that symmetry.", "The formation energy is relative to ω-Ti (lower in r²SCAN than its usual form), ferromagnetic fcc Ni, fcc Ir, fcc Pt and α-Ga.", "The magnetic order is undecided, since the lowest states are too close to rank with confidence. DFT often gives a metal weak moments that the real one lacks, so this one's may not be real."]}, "run_times": {"relaxation_and_ground_state": ["The learned potential PET-OMat, first guess at the structure, which DFT may not use (8 atoms): 11 s on 4 vCPUs (AMD EPYC).", "r²SCAN single point, 10 runs (8 atoms): from 10 s (294 k-points, light settings) to 49 s (864 k-points, spin-polarised) on 4 vCPUs (AMD EPYC), summing to 4.0 min.", "r²SCAN single point, 9 runs (spin-polarised): from 17 s (16 atoms, 147 k-points, light settings) to 48 s (16 atoms, 432 k-points) on 16 vCPUs (AMD EPYC), summing to 4.8 min.", "r²SCAN relaxation, 6 runs (spin-polarised): from 27 s (8 atoms, 360 k-points, 6 steps) to 2.8 min (16 atoms, 225 k-points, 13 steps) on 16 vCPUs, summing to 6.9 min.", "r²SCAN relaxation, 2 runs (8 atoms): 21 s (150 k-points, 7 steps) and 29 s (360 k-points, 6 steps) on 4 vCPUs (AMD EPYC).", "r²SCAN single point, 13 runs: from 21 s (8 atoms, 300 k-points, light settings) to 4.2 min (8 atoms, 768 k-points, spin-polarised) on 4 vCPUs (Intel Xeon), summing to 24 min.", "r²SCAN relaxation, 2 runs (8 atoms, 336 k-points, spin-polarised, 3 steps): 2.2 to 3.9 min each on 4 vCPUs (Intel Xeon).", "r²SCAN single point with band energies (8 atoms, 768 k-points, bands at 540 k-points, spin-polarised): 4.4 min on 4 vCPUs (Intel Xeon).", "r²SCAN single point with density of states (8 atoms, 192 k-points, 1,536-point k-mesh for the density of states, spin-polarised): 2.7 min on 4 vCPUs (Intel Xeon).", "r²SCAN+SOC single point with density of states (8 atoms, 192 k-points, 1,536-point k-mesh for the density of states): 19 min on 16 vCPUs (Intel Xeon).", "Together these used 11 vCPU-hours."]}}